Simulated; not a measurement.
{"formula": "MnGa2AlSe6", "space_group": "C2/c", "property": "plasma frequency and Fermi velocity", "method": {"name": "r²SCAN", "program": "The DFT code and BoltzTraP2 26.3.1", "known_error": "In our tests on 28 metals, its plasma frequencies missed the measured ones by 13% in the median and were mostly too high, most of all in the magnets Fe and FeSn, at 1.7 and 2.6 times the measured."}, "notes": ["BoltzTraP2 interpolated the bands from 8466 irreducible k-points. The sums over the Fermi surface are at 300 K, without spin–orbit coupling. The plasma frequency is Drude's, unscreened. All electrons are taken to have one mean free path λ, which isn't calculated. Correlations that make electrons heavier are left out.", "These are the figures of the magnetic order that is given, and can change much with that order.", "The remaining notes are on the crystal's structure and ground state.", "Without a U, r²SCAN can turn an insulating sulfide or selenide with moments into a metal, as r²SCAN did GaV₄S₈ in our tests, though most such metals had no gap in HSE06 either.", "r²SCAN can give a metal moments that are too large, or that the real one lacks, and can choose the wrong order."], "caution": "Some of these results are doubtful; see the notes after them.", "values": {"plasma_frequency_eV": 0.94, "rms_fermi_velocity_1e5_m_per_s": 1.98, "resistivity_times_mean_free_path_1e-16_ohm_m2": 123, "lowest_plasma_frequency_eV": 0.63, "highest_plasma_frequency_eV": 1.31, "resistivity_times_mean_free_path_along_best_axis_1e-16_ohm_m2": 69.7, "resistivity_times_mean_free_path_along_worst_axis_1e-16_ohm_m2": 233, "spin_polarisation_of_current_percent": 100}, "structure": {"cell": {"a": 12.264, "b": 11.393, "c": 6.571, "beta": 100.34}, "sites": [["Mn", "4e", 0, 0.0947, 0.25], ["Ga", "8f", 0.1826, 0.4078, 0.2943], ["Al", "4e", 0, 0.7413, 0.25], ["Se", "8f", 0.112, 0.0876, 0.624], ["Se", "8f", 0.1262, 0.235, 0.0962], ["Se", "8f", 0.1275, 0.4097, 0.6256]], "relaxed_in": "r²SCAN", "starting_structure": "a calculated one from the Alexandria database"}, "ground_state": {"method": "r²SCAN", "program": "dft", "energy_above_hull_meV_per_atom": 93, "magnetic_order": "ferromagnetic"}, "notes_on_the_results": {"notes": ["The plasma frequency is 1.31 eV at 8° from [10−1], 0.73 at 26° from [101] and 0.63 along b, with a root mean square of 0.94.", "The resistivity times λ is 69.7 × 10⁻¹⁶ Ω m² at 12° from [10−1], 176 at 22° from [101] and 233 along b, with a harmonic mean of 123.", "The mean plasma frequency is 0.94 eV for the majority spin and 0.01 eV for the minority spin, which add in squares. In these sums the two spins have 0.20 and 0.00 states per eV and atom. With one relaxation time, the current's spin polarisation is 100%, in favour of the majority spin.", "In this method it has few carriers, whose number rests on a slight overlap of the bands, so these figures are only rough."]}, "run_times": {"this_property": ["r²SCAN single point with band energies, 34 runs (20 atoms, 224 k-points, spin-polarised): from 69 s (bands at 60 k-points) to 3.0 min (bands at 471 k-points) on 16 vCPUs (AMD EPYC), summing to 83 min.", "BoltzTraP2, band interpolation and Boltzmann transport, 5 runs (20 atoms, 8 bands): from 2 s (60 irreducible k-points) to 45 s (2,743 irreducible k-points) on 4 vCPUs (AMD EPYC), summing to 59 s.", "BoltzTraP2, band interpolation and Boltzmann transport (20 atoms, 8 bands, 8,466 irreducible k-points): 3.9 min on 32 vCPUs (AMD EPYC).", "Together these used 24 vCPU-hours."]}}